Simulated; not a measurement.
{"material": "amorphous Si₈₁N₁₉ at 2.563 g/cm³", "family": "covalent amorphous films", "design": {"base": "Si", "second": "N", "second_percent": 19, "third": null, "third_percent": 0, "fourth": null, "fourth_percent": 0, "packing": 103}, "nominal_atomic_percent": {"N": 19.0, "Si": 81.0}, "method": "Learned potentials (NEPs) cooled 6 melts of about 100 atoms (starting temperature 3000 to 3300 K) at 5.2 to 85 K/ps, at the design's density. Of several coolings of each, the amorphous one of lowest energy was annealed by the learned potential PET-MAD. The amorphous ones were 6 from NEP89. r²SCAN+rVV10 then relaxed each glass's atoms at 0 K. Springs hindered gas molecules from forming while it was hot, and where there is Si they also hinder any O from bonding to C or H. The density is an input. So fast a quench leaves far more dangling bonds than a real film has, and the composition may really crystallise or unmix. VASP then calculated the cells in r²SCAN+rVV10 at one k-point, without spin. A cell counts as relaxed if no force is over 0.15 eV/Å. A learned potential proposes how the ions follow a strain or a field, and directions in which it slides are pinned. That can leave one cell's modulus a fifth too high. The moduli are Voigt's averages, an upper bound. Neighbours are counted within 0.4 Å of the sum of their covalent radii but not across four-membered rings, and their means are over the atoms other than hydrogen. The mean bond length averages each kind of bond's median, and leaves out bonds to hydrogen. The formation energy is from the elements' crystals and molecules, whose runs had their own cutoff and k-meshes, with no correction. The electrons' responses are plain r²SCAN's. The spectrum is of independent electrons on a finer mesh, with the empty bands raised by HSE06's shift. The index is at 633 nm, from ε∞ in a finite field, with that spectrum's dispersion. A defect's absorption can pull a cell's index below √ε∞.", "check_against_measurements": {"summary": "Against measurements on deposited films, at their measured densities, this method's mean error, and its root-mean-square error in a change, were: Young's modulus 15% high and 31% (9 cases, and 4 with no value); index 31% high and 76% (10 cases, and 7 with no value); dielectric constant κ 4% low and 23% (13 cases, and 1 with no value). Over amorphous materials of all sorts, they were 1% high and 2% for 50 bond lengths, and 1% high and 13% for 53 coordination numbers. The index did no better than predicting no change. No formation energy or thermal conductivity was compared.", "properties": {"Young's modulus": {"bar": "missed, with an error in a change of 31%, against a bar of 22% and 143% for predicting no change", "least_change_taken_as_resolved": "37%"}, "dielectric constant κ": {"bar": "missed, with an error in a change of 23%, against a bar of 15% and 40% for predicting no change", "least_change_taken_as_resolved": "27%"}, "mean bond length": {"bar": "missed, with an error in a change of 2.7% among films, against a bar of 2% and 22% for predicting no change", "least_change_taken_as_resolved": "4%"}, "mean coordination number": {"bar": "missed, with an error in a change of 13% (15% among films), against a bar of 10% and 69% for predicting no change", "least_change_taken_as_resolved": "17%"}}, "failed": {"refractive index": "an error in a change of 76%, against a bar of 3.5% and 18% for predicting no change"}}, "density_g_per_cm3": {"mean": 2.563, "standard_error": 0.0, "cells": 6}, "youngs_modulus_gpa": {"mean": 142.62, "standard_error": 1.168, "cells": 6}, "refractive_index": {"mean": 3.918, "standard_error": 0.084, "cells": 2}, "static_dielectric_constant": {"mean": 16.0, "standard_error": 1.352, "cells": 2}, "mean_coordination": {"mean": 3.827, "standard_error": 0.009, "cells": 6}, "mean_bond_length_angstrom": {"mean": 2.171, "standard_error": 0.005, "cells": 6}, "formation_energy_ev_per_atom": {"mean": -0.102, "standard_error": 0.012, "cells": 6}, "pressure_gpa": {"mean": 1.383, "standard_error": 0.31, "cells": 6}, "reuss_lower_bound_on_youngs_modulus_gpa": 140.399, "neighbours": {"N": {"Si": {"number": 3.026, "median_distance_angstrom": 1.755}}, "Si": {"N": {"number": 0.708, "median_distance_angstrom": 1.755}, "Si": {"number": 3.306, "median_distance_angstrom": 2.35}}}, "notes_on_the_results": {"remarks": ["Cell 1 gave no response to a field. The electrons didn't reach self-consistency.", "Cell 3 gave no response to a field. Its gap in r²SCAN is under 0.25 eV, which is too narrow for a finite field.", "HSE06's highest filled and lowest empty levels at Γ, which may be a defect's, lie 0.58, 0.83, 0.15, 0.86 eV apart in the cells. It puts the six levels on each side of the gap 0.37 eV further apart, on average, than r²SCAN does.", "The cells' own indices are 4.003, 3.836.", "These cells' mean spectrum absorbs at the index's wavelength (α is about 200,000 cm⁻¹), so that figure is the real part."]}, "run_times": ["melt and quenches on learned NEPs in LAMMPS, and an anneal on PET-MAD-S 1.6, 6 runs (97 to 104 atoms): 3,603 to 4,272 s each on 4 vCPUs (AMD EPYC, Intel Xeon).", "r²SCAN+rVV10 relaxation in VASP, 6 runs (97 to 104 atoms): 481 to 1,480 s each on 16 vCPUs (AMD EPYC).", "r²SCAN response to a field in VASP, with no result, 2 runs: 84 to 4,880 s each on 16 vCPUs (AMD EPYC, Intel Xeon).", "r²SCAN+rVV10 elastic constants in VASP, 6 runs (97 to 104 atoms): 969 to 1,223 s each on 16 vCPUs (AMD EPYC).", "HSE06 levels in VASP, 4 runs (97 to 104 atoms): 96 to 192 s each on 16 vCPUs (AMD EPYC, Intel Xeon).", "r²SCAN optical spectrum in VASP, 4 runs (97 to 104 atoms): 686 to 1,276 s each on 16 vCPUs (AMD EPYC).", "r²SCAN response to a field in VASP, 2 runs (97 atoms): 1,144 to 1,988 s each on 16 vCPUs (AMD EPYC, Intel Xeon).", "r²SCAN+rVV10 force constants in VASP, 2 runs (97 atoms): 832 to 1,114 s each on 16 vCPUs (AMD EPYC)."]}